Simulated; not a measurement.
{"material": "amorphous La₆₉Si₁₄Ta₁₂Al₅ oxide", "family": "amorphous high-κ oxides", "design": {"base": "La", "second": "Al", "second_percent": 5, "third": "Si", "third_percent": 14, "fourth": "Ta", "fourth_percent": 12, "nitrogen": 0}, "nominal_atomic_percent": {"Al": 1.86, "La": 25.65, "O": 62.83, "Si": 5.2, "Ta": 4.46}, "method": "One cell of this glass, which learned potentials quenched from the melt and DFT then relaxed. One cell's values scatter about the glass's. Springs kept the hot anions from pairing. So fast a quench leaves more disorder than a real glass has, and the composition may really crystallise or unmix. VASP then calculated the cells in r²SCAN+rVV10 at one k-point, without spin. A cell counts as relaxed if no force is over 0.15 eV/Å. A learned potential proposes how the ions follow a strain or a field, and directions in which it slides are pinned. That can leave one cell's modulus a fifth too high. The moduli are Voigt's averages, an upper bound. Neighbours are counted within 1.32 times the cation's usual distance to its three nearest anions, and their means are over the cations. The mean bond length averages each kind of bond's median. The formation energy is from the elements' crystals and molecules, whose runs had their own cutoff and k-meshes, with no correction. The electrons' responses are plain r²SCAN's. The spectrum is of independent electrons on a finer mesh, with the empty bands raised by HSE06's shift. Tauc's line is fitted where α is 30,000 to 200,000 per cm, and no gap is given where it ends well below the cells' lowest transitions. The index is at 633 nm, from ε∞ in a finite field, with that spectrum's dispersion.", "check_against_measurements": {"summary": "Against measurements on dense films and bulk glasses of oxides and oxynitrides, this method's mean error, and its root-mean-square error in a change, were: density 1% low and 5% (45 cases); Young's modulus 18% low and 21% (29 cases); index 1% high and 3% (34 cases); dielectric constant κ 3% low and 37% (76 cases); Tauc gap 13% low and 23% (31 cases, and 1 with no value). Over amorphous materials of all sorts, they were 1% high and 2% for 50 bond lengths, and 1% high and 13% for 53 coordination numbers. No formation energy or thermal conductivity was compared.", "properties": {"density": {"bar": "met", "least_change_taken_as_resolved": "12%"}, "Young's modulus": {"bar": "missed, with an error in a change of 21% (23% among films), against a bar of 11% and 64% for predicting no change", "least_change_taken_as_resolved": "26%"}, "refractive index": {"bar": "missed, with an error in a change of 4.1% among films, against a bar of 3.5% and 19% for predicting no change", "least_change_taken_as_resolved": "7%"}, "dielectric constant κ": {"bar": "missed, with an error in a change of 37% (45% among films), against a bar of 15% and 90% for predicting no change", "least_change_taken_as_resolved": "57%"}, "Tauc gap": {"bar": "missed, with an error in a change of 23%, against a bar of 9% and 39% for predicting no change", "least_change_taken_as_resolved": "26%"}, "mean bond length": {"bar": "missed, with an error in a change of 2.7% among films, against a bar of 2% and 22% for predicting no change", "least_change_taken_as_resolved": "4%"}, "mean coordination number": {"bar": "missed, with an error in a change of 13% (15% among films), against a bar of 10% and 69% for predicting no change", "least_change_taken_as_resolved": "17%"}}}, "known_limit": "In the comparison with measurements, five of nine films with much La or Zr had a calculated κ of 1.6 to 1.8 times the measured one, though two of LaLuO₃ had a third too little. So a rise in κ that comes from adding either may not be real.", "atoms_in_the_cell": {"Al": 2, "La": 25, "O": 63, "Si": 5, "Ta": 5}, "density_g_per_cm3": 6.237, "youngs_modulus_gpa": 90.978, "mean_coordination": 6.541, "mean_bond_length_angstrom": 2.336, "formation_energy_ev_per_atom": -3.569, "static_dielectric_constant": 22.481, "refractive_index": 2.018, "tauc_gap_ev": 5.232, "bulk_modulus_gpa": 100.661, "shear_modulus_gpa": 33.711, "electronic_dielectric_constant": 3.954, "hse06_gap_between_levels_at_gamma_ev": 4.989, "failures": [], "structure_from_the_learned_potential": {"cubic_cell_side_angstrom": 11.443, "positions_angstrom": {"Al": [[9.095, 1.277, 7.377], [7.218, 2.805, 1.308]], "La": [[7.512, 3.785, 9.142], [10.076, 9.952, 5.551], [5.418, 5.01, 2.903], [4.318, 1.324, 3.3], [2.441, 4.692, 5.829], [8.852, 7.437, 8.742], [0.107, 6.433, 3.385], [0.472, 7.033, 7.496], [5.454, 9.177, 3.125], [2.031, 9.089, 4.361], [8.293, 6.853, 4.68], [7.693, 10.779, 9.652], [0.763, 1.646, 5.142], [7.818, 2.483, 4.595], [9.051, 9.126, 1.717], [1.533, 3.515, 1.824], [11.332, 10.71, 9.193], [3.732, 9.522, 10.252], [3.566, 5.932, 9.525], [1.443, 11.142, 1.626], [4.657, 1.265, 7.473], [9.322, 5.134, 0.877], [1.638, 2.78, 8.838], [5.304, 8.1, 7.03], [6.455, 7.039, 0.013]], "O": [[1.376, 6.846, 5.389], [9.29, 9.806, 8.303], [2.019, 1.564, 3.06], [3.89, 1.946, 9.553], [2.746, 10.945, 8.274], [8.555, 2.925, 11.24], [5.331, 4.241, 10.277], [1.537, 8.553, 1.895], [10.875, 1.266, 1.471], [10.417, 2.996, 9.12], [3.444, 10.521, 3.204], [10.156, 1.796, 4.1], [4.346, 5.842, 7.176], [0.658, 1.377, 10.459], [5.999, 3.356, 7.209], [8.019, 8.685, 10.872], [9.21, 11.086, 2.962], [5.289, 7.724, 9.45], [7.106, 6.006, 7.409], [6.18, 10.589, 7.447], [10.709, 7.164, 0.959], [11.087, 3.714, 0.39], [1.085, 4.094, 4.038], [8.16, 5.797, 10.296], [1.871, 5.826, 1.919], [8.55, 2.127, 2.245], [1.62, 9.974, 10.888], [3.968, 3.317, 1.611], [0.528, 10.81, 4.261], [2.842, 8.275, 8.216], [0.284, 3.487, 6.85], [7.063, 4.593, 1.302], [2.624, 3.89, 10.795], [7.039, 9.545, 5.186], [5.856, 0.616, 5.259], [0.947, 9.486, 6.87], [11.234, 8.102, 9.686], [5.569, 10.937, 10.684], [10.077, 5.342, 7.965], [2.766, 2.254, 6.67], [9.632, 0.394, 10.498], [1.855, 5.176, 8.243], [2.271, 7.41, 11.044], [9.991, 8.334, 3.757], [9.117, 3.032, 6.877], [9.55, 5.472, 3.226], [3.557, 9.601, 6.115], [8.272, 0.311, 6.069], [4.538, 4.217, 4.932], [4.451, 8.653, 0.92], [10.94, 9.821, 0.598], [3.751, 7.47, 3.271], [3.787, 0.836, 0.695], [4.409, 5.999, 0.827], [7.819, 1.431, 8.568], [6.218, 2.704, 2.918], [7.205, 4.66, 4.838], [9.79, 7.718, 6.469], [7.153, 7.658, 2.332], [5.854, 6.844, 5.148], [10.732, 0.635, 7.218], [6.069, 1.881, 0.234], [5.936, 11.238, 1.92]], "Si": [[10.364, 3.802, 7.639], [2.5, 9.636, 7.364], [5.36, 0.391, 0.547], [6.826, 10.941, 5.979], [9.756, 1.122, 2.668]], "Ta": [[4.241, 2.981, 11.147], [5.863, 5.021, 6.253], [3.126, 7.228, 1.49], [0.494, 8.302, 0.026], [10.373, 2.089, 10.998]]}}, "structure_relaxed_by_dft": {"cubic_cell_side_angstrom": 11.41, "positions_angstrom": {"Al": [[9.074, 1.257, 7.366], [7.189, 2.795, 1.32]], "La": [[7.511, 3.753, 9.132], [10.046, 9.928, 5.521], [5.422, 5.052, 2.911], [4.311, 1.342, 3.309], [2.438, 4.668, 5.817], [8.797, 7.411, 8.709], [0.097, 6.355, 3.399], [0.469, 7.012, 7.483], [5.446, 9.17, 3.109], [2.018, 9.052, 4.334], [8.257, 6.839, 4.716], [7.666, 10.735, 9.634], [0.758, 1.627, 5.141], [7.794, 2.47, 4.6], [9.047, 9.059, 1.724], [1.563, 3.509, 1.809], [11.295, 10.667, 9.163], [3.728, 9.51, 10.2], [3.538, 5.941, 9.483], [1.468, 11.128, 1.602], [4.654, 1.226, 7.47], [9.285, 5.114, 0.884], [1.642, 2.753, 8.815], [5.279, 8.076, 6.995], [6.426, 7.017, 0.001]], "O": [[1.368, 6.825, 5.376], [9.239, 9.802, 8.255], [2.016, 1.572, 3.068], [3.906, 1.963, 9.528], [2.737, 10.923, 8.262], [8.529, 2.903, 11.239], [5.331, 4.288, 10.216], [1.537, 8.54, 1.88], [10.826, 1.244, 1.472], [10.377, 2.998, 9.12], [3.44, 10.496, 3.195], [10.113, 1.769, 4.106], [4.323, 5.829, 7.155], [0.668, 1.363, 10.442], [5.994, 3.339, 7.201], [8.004, 8.676, 10.869], [9.183, 11.012, 2.969], [5.296, 7.737, 9.4], [7.087, 6.052, 7.361], [6.161, 10.53, 7.431], [10.676, 7.141, 0.959], [11.058, 3.704, 0.417], [1.083, 4.099, 4.03], [8.15, 5.775, 10.266], [1.868, 5.815, 1.919], [8.49, 2.073, 2.259], [1.618, 9.937, 10.844], [3.968, 3.327, 1.607], [0.531, 10.776, 4.239], [2.83, 8.249, 8.185], [0.29, 3.472, 6.834], [7.031, 4.581, 1.289], [2.605, 3.896, 10.747], [7.04, 9.486, 5.174], [5.843, 0.594, 5.233], [0.928, 9.47, 6.851], [11.193, 8.079, 9.635], [5.527, 10.952, 10.606], [10.045, 5.333, 7.932], [2.772, 2.206, 6.625], [9.592, 0.395, 10.456], [1.848, 5.148, 8.206], [2.263, 7.388, 10.997], [9.994, 8.289, 3.763], [9.088, 3.013, 6.867], [9.479, 5.446, 3.222], [3.545, 9.592, 6.084], [8.257, 0.299, 6.059], [4.536, 4.19, 4.919], [4.441, 8.637, 0.901], [10.888, 9.802, 0.552], [3.754, 7.454, 3.258], [3.748, 0.826, 0.703], [4.391, 5.976, 0.81], [7.787, 1.419, 8.546], [6.198, 2.716, 2.922], [7.206, 4.644, 4.854], [9.767, 7.698, 6.453], [7.102, 7.612, 2.321], [5.811, 6.805, 5.1], [10.728, 0.655, 7.218], [6.037, 1.902, 0.229], [5.941, 11.212, 1.889]], "Si": [[10.335, 3.786, 7.628], [2.486, 9.62, 7.335], [5.324, 0.408, 0.533], [6.816, 10.889, 5.964], [9.712, 1.089, 2.673]], "Ta": [[4.251, 3.031, 11.1], [5.844, 4.996, 6.248], [3.116, 7.223, 1.471], [0.487, 8.28, 0.011], [10.348, 2.075, 10.982]]}}, "run_times": ["melt and quench on the learned potential PET-MAD-S 1.6 (with VASP's single points, to correct its pressure), 6 runs (99 to 102 atoms): 5,721 to 7,659 s each on 4 vCPUs (AMD EPYC, Intel Xeon).", "r²SCAN+rVV10 relaxation in VASP, 6 runs (99 to 102 atoms): 483 to 3,876 s each on 16 vCPUs (AMD EPYC, Intel Xeon).", "r²SCAN response to a field in VASP, 4 runs (99 to 102 atoms): 1,769 to 2,802 s each on 16 vCPUs (AMD EPYC, Intel Xeon).", "r²SCAN+rVV10 force constants in VASP, 4 runs (99 to 102 atoms): 692 to 1,668 s each on 16 vCPUs (AMD EPYC, Intel Xeon).", "r²SCAN+rVV10 elastic constants in VASP, 6 runs (99 to 102 atoms): 1,438 to 3,128 s each on 16 vCPUs (AMD EPYC, Intel Xeon).", "HSE06 levels in VASP, 4 runs (99 to 102 atoms): 306 to 657 s each on 16 vCPUs (AMD EPYC, Intel Xeon).", "r²SCAN optical spectrum in VASP, 4 runs (99 to 102 atoms): 1,082 to 1,422 s each on 16 vCPUs (AMD EPYC, Intel Xeon)."]}